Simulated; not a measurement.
{"series": "XPS lines: interstitial O in a stack of amorphous HfO₂ on amorphous In₃GaZn₂O₈, by its depth at interface 1, amorphous In₃GaZn₂O₈ under amorphous HfO₂", "what_changes": "its depth. The atom with the hole differs too, as each member says", "about": "These values are gathered from the members' own records, and the series may have further members that aren't given here. A pair of members is compared in the methods that have both. The methods disagree on it if two put it in opposite orders, each by more than any stated margin, and it's otherwise too close to tell if one is within that margin. Signs are counted likewise. A percentage is null where the mean size is within the margin. Agreement between methods doesn't show that they're right.", "quantities": [{"quantity": "the change that the defect makes in an atom's O 1s binding energy, in eV, with the defect in charge 0", "methods_and_checks": ["XPS binding energies by ΔSCF in VASP 6.6.1, with plane waves to 420 eV and PAW potentials, in the screened hybrid HSE06, the meta-GGA r²SCAN and the GGA PBEsol, each self-consistent. A binding energy is the total energy with one core electron taken from one atom, less the ground state's, with the atoms held. The valence electrons relax about the hole. The hole is spherical and has no spin, and the other core electrons are frozen, so there are no multiplets, spin–orbit splittings, satellites or widths. The structures were relaxed beforehand in our DFT code's HSE06. The runs have the one k-point (¼, ¼, ¼). The electron leaves the cell, and the hole's periodic images are removed by this study's own solution of Komsa and Pasquarello's model, with the layers' calculated optical permittivities. That leaves a lone hole at its nearest interface, with the thick layer on each side going on for ever, and with any layer of under 8.5 Å between them as it is. No layer has free carriers. The defect has the lowest form that a search found near its site, from starts that were built by rule or proposed by learned potentials. It's named as it was built, and its bonds show what it became. Only a few of the added and near atoms have a hole. Most near ones were picked for a bond to an added atom or for the largest change of their potential in our DFT code, so they aren't typical. Each charge has the spin that a search for lower electronic states found in our DFT code, and keeps it with the hole. Of the charges that stayed at the defect, those given are up to three that HSE06 has lowest as the Fermi level crosses the upper half of the gap of amorphous In₃GaZn₂O₈, with the one at its top, and the neutral one of a bare O vacancy. None under −4 was tried, and those over +4 only for some impurities and added protons. The defect's own images are removed by that model too, with static permittivities, and its cell is lined up with the clean stack at the far atoms. Each binding energy is calculated as a difference from the same line in a gas, and put on an absolute scale by the measured O 1s at 539.9 eV in H₂O (as given in Huang, J. Chem. Theory Comput., 20, 7990, 2024). A shift uses no measured value. The valence edge of amorphous In₃GaZn₂O₈ is its bulk's, at the layer's middle in the clean stack, in each functional's own bands, and a crystal's includes spin–orbit coupling. Its distance from this cell's last filled level is our DFT code's, with r²SCAN's for PBEsol. A measurement from the Fermi level is higher by that level's height over the edge. Against measurements, this study's HSE06 values (r²SCAN's at metals) were off on average by 0.32 eV (28.4%) in 55 shifts of atoms at interfaces or defects (with the right sign in 50 of the 51 of 0.3 eV or more), 0.33 eV (12.1%) in 16 shifts between layers (with the right sign in 16 of the 16 of 0.3 eV or more) and 0.42 eV (42% of a typical shift of 1 eV) in 38 lines counted from another element's or from a metal's Fermi level. Our marks are 25% with nine right signs in ten for each of the first two groups, and 0.5 eV for the third. By those, the first misses. Without GeO₂'s values, whose miss led us to change Ge's PAW file, the first group was 0.29 eV (26.6%) off, and the first misses. 49 more measured values have no calculated one. A measured peak's assignment to a bonding is itself often inferred, and some were measured on another shell, as Ga's and Ge's 3d. Of the shifts in the first two groups, O's 12 were 0.50 eV (32.1%) off. As a test of the frozen core, HSE06's shifts between gas molecules were set against all-electron ΔSCF in PySCF: O 1s was, on average over 15 shifts, 0.02 eV (1%) off. Each value is one atom's, in one small model, and atoms of one bonding differ by a few tenths of an eV in a glass. The core is frozen but for the hole."], "members": [{"member": "interstitial O, 0.4 Å into the amorphous In₃GaZn₂O₈ from interface 1: O113, bonded to the added O, with bonds to two Hf and one O", "HSE06": 2.43, "r²SCAN": 2.28, "PBEsol": 2.16}, {"member": "interstitial O, 1.0 Å into the amorphous HfO₂ from interface 1: O109, bonded to the added O, with bonds to two Hf and one O", "HSE06": 2.48, "r²SCAN": 2.42, "PBEsol": 2.37}, {"member": "interstitial O, 5.1 Å into the amorphous HfO₂ from interface 1: O128, 1.5 Å from the defect's centre, with bonds to two Hf and one O", "note": "With the defect in charge 0, the added atom has displaced one of the stack's own, which leaves O187 as the interstitial, and the place and centre given are O187's; O128 lies 2.7 Å from its own site in the clean stack; 8 bonds beyond the defect's own atoms have formed or broken, so the changes include a rearrangement of the stack.", "HSE06": 2.17, "r²SCAN": 2.08, "PBEsol": 1.99}], "agreement": {"margin": 0.1, "all methods": {"on_each_member's_sign": {"agree": 3, "disagree": 0}, "on_each_pair's_order": {"agree": 2, "disagree": 0, "too_close_to_tell": 1}}, "r²SCAN against HSE06": {"on_each_member's_sign": {"agree": 3, "disagree": 0}, "on_each_pair's_order": {"agree": 2, "disagree": 0, "too_close_to_tell": 1}, "mean_difference": -0.1, "mean_absolute_difference_as_percent_of_the_mean_size": 4.2, "mean_absolute_difference_in_changes_between_members_as_percent_of_their_mean_size": 29.0}, "PBEsol against HSE06": {"on_each_member's_sign": {"agree": 3, "disagree": 0}, "on_each_pair's_order": {"agree": 2, "disagree": 0, "too_close_to_tell": 1}, "mean_difference": -0.187, "mean_absolute_difference_as_percent_of_the_mean_size": 7.9, "mean_absolute_difference_in_changes_between_members_as_percent_of_their_mean_size": 51.6}}}, {"quantity": "the change that the defect makes in an atom's O 1s binding energy, in eV, with the defect in charge −2", "methods_and_checks": ["XPS binding energies by ΔSCF in VASP 6.6.1, with plane waves to 420 eV and PAW potentials, in the screened hybrid HSE06, the meta-GGA r²SCAN and the GGA PBEsol, each self-consistent. A binding energy is the total energy with one core electron taken from one atom, less the ground state's, with the atoms held. The valence electrons relax about the hole. The hole is spherical and has no spin, and the other core electrons are frozen, so there are no multiplets, spin–orbit splittings, satellites or widths. The structures were relaxed beforehand in our DFT code's HSE06. The runs have the one k-point (¼, ¼, ¼). The electron leaves the cell, and the hole's periodic images are removed by this study's own solution of Komsa and Pasquarello's model, with the layers' calculated optical permittivities. That leaves a lone hole at its nearest interface, with the thick layer on each side going on for ever, and with any layer of under 8.5 Å between them as it is. No layer has free carriers. The defect has the lowest form that a search found near its site, from starts that were built by rule or proposed by learned potentials. It's named as it was built, and its bonds show what it became. Only a few of the added and near atoms have a hole. Most near ones were picked for a bond to an added atom or for the largest change of their potential in our DFT code, so they aren't typical. Each charge has the spin that a search for lower electronic states found in our DFT code, and keeps it with the hole. Of the charges that stayed at the defect, those given are up to three that HSE06 has lowest as the Fermi level crosses the upper half of the gap of amorphous In₃GaZn₂O₈, with the one at its top, and the neutral one of a bare O vacancy. None under −4 was tried, and those over +4 only for some impurities and added protons. The defect's own images are removed by that model too, with static permittivities, and its cell is lined up with the clean stack at the far atoms. Each binding energy is calculated as a difference from the same line in a gas, and put on an absolute scale by the measured O 1s at 539.9 eV in H₂O (as given in Huang, J. Chem. Theory Comput., 20, 7990, 2024). A shift uses no measured value. The valence edge of amorphous In₃GaZn₂O₈ is its bulk's, at the layer's middle in the clean stack, in each functional's own bands, and a crystal's includes spin–orbit coupling. Its distance from this cell's last filled level is our DFT code's, with r²SCAN's for PBEsol. A measurement from the Fermi level is higher by that level's height over the edge. Against measurements, this study's HSE06 values (r²SCAN's at metals) were off on average by 0.32 eV (28.4%) in 55 shifts of atoms at interfaces or defects (with the right sign in 50 of the 51 of 0.3 eV or more), 0.33 eV (12.1%) in 16 shifts between layers (with the right sign in 16 of the 16 of 0.3 eV or more) and 0.42 eV (42% of a typical shift of 1 eV) in 38 lines counted from another element's or from a metal's Fermi level. Our marks are 25% with nine right signs in ten for each of the first two groups, and 0.5 eV for the third. By those, the first misses. Without GeO₂'s values, whose miss led us to change Ge's PAW file, the first group was 0.29 eV (26.6%) off, and the first misses. 49 more measured values have no calculated one. A measured peak's assignment to a bonding is itself often inferred, and some were measured on another shell, as Ga's and Ge's 3d. Of the shifts in the first two groups, O's 12 were 0.50 eV (32.1%) off. As a test of the frozen core, HSE06's shifts between gas molecules were set against all-electron ΔSCF in PySCF: O 1s was, on average over 15 shifts, 0.02 eV (1%) off. Each value is one atom's, in one small model, and atoms of one bonding differ by a few tenths of an eV in a glass. The core is frozen but for the hole."], "members": [{"member": "interstitial O, 0.7 Å into the amorphous HfO₂ from interface 1: O113, 5.1 Å from the defect's centre, with bonds to two Hf and one Zn", "note": "With the defect in charge −2, the added atom has displaced one of the stack's own, which leaves O85 as the interstitial, and the place and centre given are O85's; 9 bonds beyond the defect's own atoms have formed or broken, so the changes include a rearrangement of the stack."}, {"member": "interstitial O, 0.7 Å into the amorphous HfO₂ from interface 1: O109, 2.5 Å from the defect's centre, with bonds to two Hf and one Zn", "note": "With the defect in charge −2, 4 bonds beyond the defect's own atoms have formed or broken, so the changes include a rearrangement of the stack."}, {"member": "interstitial O, 5.5 Å into the amorphous HfO₂ from interface 1: O128, 2.4 Å from the defect's centre, with bonds to three Hf", "note": "With the defect in charge −2, the added atom has displaced one of the stack's own, which leaves O187 as the interstitial, and the place and centre given are O187's; O128 lies 2.6 Å from its own site in the clean stack; 13 bonds beyond the defect's own atoms have formed or broken, so the changes include a rearrangement of the stack."}]}, {"quantity": "the added atom's O 1s binding energy on a scale that puts the mean O 1s line of the amorphous HfO₂ at 531 eV, in eV, with the defect in charge −2", "methods_and_checks": ["XPS binding energies by ΔSCF in VASP 6.6.1, with plane waves to 420 eV and PAW potentials, in the screened hybrid HSE06, the meta-GGA r²SCAN and the GGA PBEsol, each self-consistent. A binding energy is the total energy with one core electron taken from one atom, less the ground state's, with the atoms held. The valence electrons relax about the hole. The hole is spherical and has no spin, and the other core electrons are frozen, so there are no multiplets, spin–orbit splittings, satellites or widths. The structures were relaxed beforehand in our DFT code's HSE06. The runs have the one k-point (¼, ¼, ¼). The electron leaves the cell, and the hole's periodic images are removed by this study's own solution of Komsa and Pasquarello's model, with the layers' calculated optical permittivities. That leaves a lone hole at its nearest interface, with the thick layer on each side going on for ever, and with any layer of under 8.5 Å between them as it is. No layer has free carriers. The defect has the lowest form that a search found near its site, from starts that were built by rule or proposed by learned potentials. It's named as it was built, and its bonds show what it became. Only a few of the added and near atoms have a hole. Most near ones were picked for a bond to an added atom or for the largest change of their potential in our DFT code, so they aren't typical. Each charge has the spin that a search for lower electronic states found in our DFT code, and keeps it with the hole. Of the charges that stayed at the defect, those given are up to three that HSE06 has lowest as the Fermi level crosses the upper half of the gap of amorphous In₃GaZn₂O₈, with the one at its top, and the neutral one of a bare O vacancy. None under −4 was tried, and those over +4 only for some impurities and added protons. The defect's own images are removed by that model too, with static permittivities, and its cell is lined up with the clean stack at the far atoms. Each binding energy is calculated as a difference from the same line in a gas, and put on an absolute scale by the measured O 1s at 539.9 eV in H₂O (as given in Huang, J. Chem. Theory Comput., 20, 7990, 2024). A shift uses no measured value. The valence edge of amorphous In₃GaZn₂O₈ is its bulk's, at the layer's middle in the clean stack, in each functional's own bands, and a crystal's includes spin–orbit coupling. Its distance from this cell's last filled level is our DFT code's, with r²SCAN's for PBEsol. A measurement from the Fermi level is higher by that level's height over the edge. Against measurements, this study's HSE06 values (r²SCAN's at metals) were off on average by 0.32 eV (28.4%) in 55 shifts of atoms at interfaces or defects (with the right sign in 50 of the 51 of 0.3 eV or more), 0.33 eV (12.1%) in 16 shifts between layers (with the right sign in 16 of the 16 of 0.3 eV or more) and 0.42 eV (42% of a typical shift of 1 eV) in 38 lines counted from another element's or from a metal's Fermi level. Our marks are 25% with nine right signs in ten for each of the first two groups, and 0.5 eV for the third. By those, the first misses. Without GeO₂'s values, whose miss led us to change Ge's PAW file, the first group was 0.29 eV (26.6%) off, and the first misses. 49 more measured values have no calculated one. A measured peak's assignment to a bonding is itself often inferred, and some were measured on another shell, as Ga's and Ge's 3d. Of the shifts in the first two groups, O's 12 were 0.50 eV (32.1%) off. As a test of the frozen core, HSE06's shifts between gas molecules were set against all-electron ΔSCF in PySCF: O 1s was, on average over 15 shifts, 0.02 eV (1%) off. Each value is a layer's mean, in one small model, and atoms of one bonding differ by a few tenths of an eV in a glass. The core is frozen but for the hole."], "members": [{"member": "interstitial O, 0.7 Å into the amorphous HfO₂ from interface 1: O261, added, with bonds to one Hf, one In and one Zn", "note": "With the defect in charge −2, 4 bonds beyond the defect's own atoms have formed or broken, so the changes include a rearrangement of the stack."}, {"member": "interstitial O, 5.5 Å into the amorphous HfO₂ from interface 1: O261, added, and now on one of the stack's own sites, with bonds to three Hf", "note": "With the defect in charge −2, the added atom has displaced one of the stack's own, which leaves O187 as the interstitial, and the place and centre given are O187's; O128 lies 2.6 Å from its own site in the clean stack; 13 bonds beyond the defect's own atoms have formed or broken, so the changes include a rearrangement of the stack."}]}, {"quantity": "the added atom's O 1s binding energy on a scale that puts the mean O 1s line of the amorphous HfO₂ at 531 eV, in eV, with the defect in charge 0", "methods_and_checks": ["XPS binding energies by ΔSCF in VASP 6.6.1, with plane waves to 420 eV and PAW potentials, in the screened hybrid HSE06, the meta-GGA r²SCAN and the GGA PBEsol, each self-consistent. A binding energy is the total energy with one core electron taken from one atom, less the ground state's, with the atoms held. The valence electrons relax about the hole. The hole is spherical and has no spin, and the other core electrons are frozen, so there are no multiplets, spin–orbit splittings, satellites or widths. The structures were relaxed beforehand in our DFT code's HSE06. The runs have the one k-point (¼, ¼, ¼). The electron leaves the cell, and the hole's periodic images are removed by this study's own solution of Komsa and Pasquarello's model, with the layers' calculated optical permittivities. That leaves a lone hole at its nearest interface, with the thick layer on each side going on for ever, and with any layer of under 8.5 Å between them as it is. No layer has free carriers. The defect has the lowest form that a search found near its site, from starts that were built by rule or proposed by learned potentials. It's named as it was built, and its bonds show what it became. Only a few of the added and near atoms have a hole. Most near ones were picked for a bond to an added atom or for the largest change of their potential in our DFT code, so they aren't typical. Each charge has the spin that a search for lower electronic states found in our DFT code, and keeps it with the hole. Of the charges that stayed at the defect, those given are up to three that HSE06 has lowest as the Fermi level crosses the upper half of the gap of amorphous In₃GaZn₂O₈, with the one at its top, and the neutral one of a bare O vacancy. None under −4 was tried, and those over +4 only for some impurities and added protons. The defect's own images are removed by that model too, with static permittivities, and its cell is lined up with the clean stack at the far atoms. Each binding energy is calculated as a difference from the same line in a gas, and put on an absolute scale by the measured O 1s at 539.9 eV in H₂O (as given in Huang, J. Chem. Theory Comput., 20, 7990, 2024). A shift uses no measured value. The valence edge of amorphous In₃GaZn₂O₈ is its bulk's, at the layer's middle in the clean stack, in each functional's own bands, and a crystal's includes spin–orbit coupling. Its distance from this cell's last filled level is our DFT code's, with r²SCAN's for PBEsol. A measurement from the Fermi level is higher by that level's height over the edge. Against measurements, this study's HSE06 values (r²SCAN's at metals) were off on average by 0.32 eV (28.4%) in 55 shifts of atoms at interfaces or defects (with the right sign in 50 of the 51 of 0.3 eV or more), 0.33 eV (12.1%) in 16 shifts between layers (with the right sign in 16 of the 16 of 0.3 eV or more) and 0.42 eV (42% of a typical shift of 1 eV) in 38 lines counted from another element's or from a metal's Fermi level. Our marks are 25% with nine right signs in ten for each of the first two groups, and 0.5 eV for the third. By those, the first misses. Without GeO₂'s values, whose miss led us to change Ge's PAW file, the first group was 0.29 eV (26.6%) off, and the first misses. 49 more measured values have no calculated one. A measured peak's assignment to a bonding is itself often inferred, and some were measured on another shell, as Ga's and Ge's 3d. Of the shifts in the first two groups, O's 12 were 0.50 eV (32.1%) off. As a test of the frozen core, HSE06's shifts between gas molecules were set against all-electron ΔSCF in PySCF: O 1s was, on average over 15 shifts, 0.02 eV (1%) off. Each value is a layer's mean, in one small model, and atoms of one bonding differ by a few tenths of an eV in a glass. The core is frozen but for the hole."], "members": [{"member": "interstitial O, 1.0 Å into the amorphous HfO₂ from interface 1: O261, added, with bonds to one Hf, one O and one Zn", "HSE06": 532.76, "r²SCAN": 532.7, "PBEsol": 532.6}, {"member": "interstitial O, 5.1 Å into the amorphous HfO₂ from interface 1: O261, added, and now on one of the stack's own sites, with bonds to three Hf", "note": "With the defect in charge 0, the added atom has displaced one of the stack's own, which leaves O187 as the interstitial, and the place and centre given are O187's; O128 lies 2.7 Å from its own site in the clean stack; 8 bonds beyond the defect's own atoms have formed or broken, so the changes include a rearrangement of the stack.", "HSE06": 530.85, "r²SCAN": 530.86, "PBEsol": 530.86}], "agreement": {"margin": 0.1, "all methods": {"on_each_member's_sign": {"agree": 2, "disagree": 0}, "on_each_pair's_order": {"agree": 1, "disagree": 0}}, "r²SCAN against HSE06": {"on_each_member's_sign": {"agree": 2, "disagree": 0}, "on_each_pair's_order": {"agree": 1, "disagree": 0}, "mean_difference": -0.025, "mean_absolute_difference_as_percent_of_the_mean_size": 0.0, "mean_absolute_difference_in_changes_between_members_as_percent_of_their_mean_size": 3.7}, "PBEsol against HSE06": {"on_each_member's_sign": {"agree": 2, "disagree": 0}, "on_each_pair's_order": {"agree": 1, "disagree": 0}, "mean_difference": -0.075, "mean_absolute_difference_as_percent_of_the_mean_size": 0.0, "mean_absolute_difference_in_changes_between_members_as_percent_of_their_mean_size": 8.9}}}]}